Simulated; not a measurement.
{"formula": "Sc2Te3", "space_group": "C2/m", "property": "quasiparticle band gap", "method": {"name": "G₀W₀ from HSE06, without phonons or spin–orbit coupling", "program": "dft", "known_error": "In our tests on six crystals whose gaps in r²SCAN are too narrow to start from, G₀W₀ from HSE06 without spin–orbit coupling was 0.1 to 0.5 eV wider than the measured gap."}, "notes": ["Spin–orbit coupling on Te can narrow the gap by tenths of an eV or more where its p or d states form a band edge, above all a degenerate one.", "The DFT code gives the quasiparticle levels, and our own scripts extrapolate them in plane waves and k-points and interpolate them onto a denser mesh of k-points.", "Coordinates of k are in the reciprocal axes of the conventional cell."], "values": {"band_gap_eV": 1.03, "gap_type": "indirect", "valence_top_at": "Γ", "conduction_bottom_at": "zone-boundary point k = (0, 1, 0)", "least_direct_gap_eV": 1.91, "least_direct_gap_at": "zone-boundary point k = (0, 1, 0)", "numerical_error_eV": 0.06, "quasiparticle_weight_at_valence_top": 0.79, "quasiparticle_weight_at_conduction_bottom": 0.76, "gap_between_the_same_states_in_HSE06_eV": 0.56, "gap_between_the_same_states_with_bare_exchange_eV": 6.3, "band_gap_with_spin_orbit_eV": null}, "structure": {"cell": {"a": 7.126, "b": 12.337, "c": 7.16, "beta": 109.52}, "sites": [["Sc", "2a", 0, 0, 0], ["Sc", "2d", 0, 0.5, 0.5], ["Sc", "4g", 0, 0.3355, 0], ["Te", "4i", 0.2483, 0, 0.7453], ["Te", "8j", 0.2491, 0.3336, 0.7496]], "relaxed_in": "r²SCAN+rVV10", "starting_structure": "a calculated one from the Alexandria database"}, "ground_state": {"method": "r²SCAN+rVV10", "program": "dft", "energy_above_hull_meV_per_atom": 0, "band_gap_eV": 0.2, "band_gap_with_spin_orbit_eV": 0.0, "magnetic_order": "none"}, "notes_on_the_results": {"notes": ["On 36 k-points, with the screening and the empty bands cut off at 100 eV, G₀W₀'s gap is an unconverged 0.93 eV. Extrapolating the mesh, from 24 and 36 points, changes that by +0.02 eV. Extrapolating the basis, by runs with harder PAW files and cutoffs of up to 260 eV on a coarser mesh, and by a remainder that is fitted to higher cutoffs in small cells, changes it by +0.08 eV. The numerical error is about ±0.06 eV, mostly from the basis.", "The gap with spin–orbit coupling isn't given as a value. The coupling leaves r²SCAN with little or no gap. Adding its shifts all the same would leave 0.73 eV, which may be far out.", "The remaining notes are on the crystal's structure and ground state.", "Spin–orbit coupling takes the ground state's density of states at the Fermi level from 0.00 to 0.02 per eV per atom."]}, "run_times": {"this_property": ["G₀W₀@HSE06 quasiparticle energies with their ground state, 3 runs (10 atoms): from 29 s (4 k-points, 795 bands, 105 eV screening cutoff) to 47 s (24 k-points, 744 bands, 100 eV screening cutoff) on 16 vCPUs (AMD EPYC), summing to 2.0 min.", "G₀W₀@HSE06 quasiparticle energies with their ground state, 2 runs (10 atoms): 47 s (36 k-points, 744 bands, 100 eV screening cutoff) and 79 s (4 k-points, 2,894 bands, 260 eV screening cutoff) on 60 vCPUs (Intel Xeon).", "G₀W₀@HSE06 quasiparticle energies with their ground state (10 atoms, 4 k-points, 744 bands, 100 eV screening cutoff): 41 s on 4 vCPUs (Intel Xeon).", "r²SCAN+rVV10 single point with band energies (10 atoms, 84 k-points, bands at 17 k-points): 17 s on 4 vCPUs (Intel Xeon).", "r²SCAN single point, 2 runs (10 atoms): 9 s (32 k-points) and 17 s (135 k-points) on 4 vCPUs (AMD EPYC).", "r²SCAN single point with band energies (10 atoms, 84 k-points, bands at 151 k-points): 14 s on 16 vCPUs (AMD EPYC).", "r²SCAN single point with band energies (10 atoms, 84 k-points, bands at 18 k-points): 16 s on 4 vCPUs (AMD EPYC).", "r²SCAN+SOC single point with band energies (10 atoms, 60 k-points, with a search for the band edges over many further k-points): 19 s on 16 vCPUs (AMD EPYC).", "Together these used 2.9 vCPU-hours."]}}